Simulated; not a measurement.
{"formula": "SrMgP2O7", "space_group": "P2_1/c", "property": "effective masses", "method": {"name": "r²SCAN without spin–orbit coupling or phonons, as the bare bands' conductivity masses, averaged over each edge's carriers at 300 K", "program": "The DFT code and BoltzTraP2 26.3.1", "known_error": "We have no test on bands as narrow as its holes', whose masses depend strongly on the functional, and whose real carriers often hop as small polarons, while in our tests the electrons' masses of 12 semiconductors were 8% off HSE06's."}, "notes": ["A carrier's mass is the harmonic mean over directions.", "The distance to the next band is the least at one k-point, among the states within 0.1 eV of the edge.", "The remaining notes are on the crystal's structure and ground state.", "The gap in r²SCAN is typically 20 to 30% too narrow, by our tests."], "structure": {"cell": {"a": 5.312, "b": 8.291, "c": 13.748, "beta": 112.15}, "sites": [["Sr", "4e", 0.0077, 0.1609, 0.2213], ["Mg", "4e", 0.2854, 0.6493, 0.6089], ["P", "4e", 0.3355, 0.2, 0.02], ["P", "4e", 0.4218, 0.0352, 0.6672], ["O", "4e", 0.1081, 0.1892, 0.9123], ["O", "4e", 0.203, 0.0635, 0.7109], ["O", "4e", 0.2748, 0.0966, 0.1007], ["O", "4e", 0.312, 0.6165, 0.7642], ["O", "4e", 0.3239, 0.1143, 0.5526], ["O", "4e", 0.3797, 0.668, 0.4773], ["O", "4e", 0.4734, 0.6409, 0.1534]], "relaxed_in": "r²SCAN", "starting_structure": "a measured one from the Crystallography Open Database"}, "values": {"electron_mass_mₑ": 0.5, "electron_masses_by_direction_mₑ": {"at 33° from the normal to the bc plane": 0.48, "across that direction": 0.5}, "electron_density_of_states_mass_mₑ": 0.49, "effective_density_of_conduction_states_at_300_K_per_cm3": 8.7e+18, "conduction_bottom_at": "Γ", "distance_to_the_next_conduction_band_eV": 0.9, "hole_mass_mₑ": 9.1, "hole_masses_by_direction_mₑ": {"at 4° from a": 5.1, "along b": 9.7, "at 4° from the normal to the ab plane": 36}, "hole_density_of_states_mass_mₑ": 12, "effective_density_of_valence_states_at_300_K_per_cm3": 9.9e+20, "valence_top_at": "Γ", "distance_to_the_next_valence_band_eV": 0.0}, "ground_state": {"method": "r²SCAN", "program": "dft", "energy_above_hull_meV_per_atom": 0, "magnetic_order": "none"}, "run_times": {"this_property": ["r²SCAN single point with band energies, 5 runs (44 atoms, 24 k-points): from 19 s (bands at 36 k-points) to 70 s (bands at 320 k-points) on 16 vCPUs (AMD EPYC), summing to 4.0 min.", "BoltzTraP2, band interpolation and Boltzmann transport (44 atoms, 14 bands, 349 irreducible k-points): 4 s on 4 vCPUs (AMD EPYC).", "Together these used 65 vCPU-minutes."]}}